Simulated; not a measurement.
{"formula": "HfVCAs", "space_group": "P6_3mc", "property": "plasma frequency and Fermi velocity", "method": {"name": "r²SCAN", "program": "The DFT code and BoltzTraP2 26.3.1", "known_error": "In our tests on 28 metals, its plasma frequencies missed the measured ones by 13% in the median and were mostly too high, most of all in the magnets Fe and FeSn, at 1.7 and 2.6 times the measured."}, "notes": ["BoltzTraP2 interpolated the bands from 400 irreducible k-points. The sums over the Fermi surface are at 300 K, without spin–orbit coupling. The plasma frequency is Drude's, unscreened. All electrons are taken to have one mean free path λ, which isn't calculated. Correlations that make electrons heavier are left out."], "values": {"plasma_frequency_eV": 2.4, "rms_fermi_velocity_1e5_m_per_s": 4.16, "resistivity_times_mean_free_path_1e-16_ohm_m2": 38.2, "lowest_plasma_frequency_eV": 2.39, "highest_plasma_frequency_eV": 2.41, "resistivity_times_mean_free_path_along_best_axis_1e-16_ohm_m2": 36.9, "resistivity_times_mean_free_path_along_worst_axis_1e-16_ohm_m2": 41.2}, "structure": {"cell": {"a": 3.27, "c": 11.845}, "sites": [["Hf", "2b", "1/3", "2/3", 0], ["V", "2b", "1/3", "2/3", 0.3099], ["C", "2a", 0, 0, 0.3958], ["As", "2b", "1/3", "2/3", 0.6694]], "relaxed_in": "r²SCAN", "starting_structure": "a calculated one from the Open Quantum Materials Database"}, "ground_state": {"method": "r²SCAN", "program": "dft", "energy_above_hull_meV_per_atom": 59, "magnetic_order": "none"}, "notes_on_the_results": {"notes": ["The plasma frequency is 2.39 eV in the ab plane and 2.41 along c, with a root mean square of 2.40. On their own k-mesh, these sums have 0.17 states per eV and atom at the Fermi level.", "The resistivity times λ is 36.9 × 10⁻¹⁶ Ω m² in the ab plane and 41.2 along c, with a harmonic mean of 38.2."]}, "run_times": {"this_property": ["r²SCAN single point with band energies, 2 runs (8 atoms, 576 k-points): 29 s (bands at 72 k-points) and 37 s (bands at 176 k-points) on 4 vCPUs (Intel Xeon).", "r²SCAN single point with band energies, 3 runs (8 atoms, 576 k-points): from 14 s (bands at 400 k-points) to 16 s (bands at 320 k-points) on 16 vCPUs (AMD EPYC), summing to 44 s.", "BoltzTraP2, band interpolation and Boltzmann transport, 3 runs (8 atoms): from 4 s (8 bands, 72 irreducible k-points) to 5 s (9 bands, 400 irreducible k-points) on 4 vCPUs (Intel Xeon), summing to 13 s.", "Together these used 17 vCPU-minutes."]}}